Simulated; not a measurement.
{"formula": "Rb2Tl2PbBr6", "space_group": "C2/m", "property": "orbital make-up of the electronic states", "method": {"name": "r²SCAN+rVV10, with Löwdin's projections of the states", "program": "our DFT code", "known_error": "In our tests on 61 crystals, our DFT code and VASP agreed within 0.05 eV on a centre and 1 point on a share nine times in ten, but another choice of orbitals often changes a share by 10 to 60% of itself, and typically moves a centre by 0.1 eV, or by 0.3 for an early metal's d and 0.7 for a metal's p."}, "notes": ["Our DFT code projects the states on free atoms' orbitals, made orthogonal by Löwdin's method, and our own script averages over energy, so counts and shares are approximate.", "A shell's centre is the mean energy of the middle 80% of its filled states, over all its element's atoms, and its marks are the means around their 10% and 90% points. Its count includes its share of the bonds, so a formally empty shell has one too.", "Energies are from the valence-band top, and states are counted down to −17 eV. A shell may have gaps between its marks, so its centre is a mean and needn't be a level. Weight in a distant band can pull a mark far out, and the centre too.", "The shares of the highest filled and the lowest empty state are means over any states that are degenerate with them. Those within 0.3 eV can differ, since a flatter band nearby can outweigh that state.", "The rest of the states lies in shells that aren't named, such as most elements' outer s, or in no orbital, as between the atoms. Most metals' empty p shells aren't projected on, so their neighbours' counts and shares take in part of that weight.", "These states are calculated without spin–orbit coupling, which would split Br 4p, Pb 6p, Rb 4p and Tl 6p.", "The remaining notes are on the crystal's structure and ground state.", "Without spin–orbit coupling, the gap in r²SCAN+rVV10 of a halide of Tl or Pb is typically about 10% too narrow.", "With spin–orbit coupling a gap in r²SCAN+rVV10 is usually too narrow, so it needn't be nearer the real one than the gap without."], "values": {"filled_shells": {"Rb 4p": {"electrons_per_atom": 6.0, "centre_eV": -9.73, "lower_mark_eV": -9.8, "upper_mark_eV": -9.7}, "Tl 6s": {"electrons_per_atom": 2.0, "centre_eV": -3.59, "lower_mark_eV": -4.5, "upper_mark_eV": -0.4}, "Tl 6p": {"electrons_per_atom": 0.8, "centre_eV": null, "lower_mark_eV": null, "upper_mark_eV": -1.4}, "Pb 6s": {"electrons_per_atom": 2.0, "centre_eV": -6.51, "lower_mark_eV": -7.4, "upper_mark_eV": -0.6}, "Pb 6p": {"electrons_per_atom": 1.4, "centre_eV": null, "lower_mark_eV": null, "upper_mark_eV": -1.8}, "Br 4p": {"electrons_per_atom": 5.5, "centre_eV": -1.57, "lower_mark_eV": -2.9, "upper_mark_eV": -0.7}}, "shares_within_0.3_eV_of_the_valence_band_top_percent": {"Br 4p": 71, "Tl 6s": 17, "Pb 6s": 9, "Tl 6p": 1, "the rest": 1}, "shares_within_0.3_eV_of_the_conduction_band_bottom_percent": {"Tl 6p": 48, "Pb 6p": 33, "Br 4p": 5, "the rest": 14}, "shares_of_the_highest_filled_state_percent": {"Br 4p": 70, "Tl 6s": 19, "Pb 6s": 9, "the rest": 1}, "shares_of_the_lowest_empty_state_percent": {"Tl 6p": 51, "Pb 6p": 34, "Br 4p": 2, "the rest": 13}}, "structure": {"cell": {"a": 8.538, "b": 13.814, "c": 7.714, "beta": 110.26}, "sites": [["Rb", "4g", 0, 0.3422, 0], ["Tl", "4h", 0, 0.1807, 0.5], ["Pb", "2a", 0, 0, 0], ["Br", "4i", 0.2057, 0, 0.7475], ["Br", "8j", 0.2293, 0.1547, 0.2367]], "relaxed_in": "r²SCAN+rVV10", "starting_structure": "a calculated one from the Alexandria database"}, "ground_state": {"method": "r²SCAN+rVV10", "program": "our DFT code", "energy_above_hull_meV_per_atom": 48, "magnetic_order": "none"}, "notes_on_the_results": {"notes": ["Part of Tl 6p lies far down, among the s bands, which pull its lower mark down to −13.9 eV, and can pull its centre too, which comes out at −3.91 eV, so neither is given as a value.", "Part of Pb 6p lies far down, among the s bands, which pull its lower mark down to −13.4 eV, and can pull its centre too, which comes out at −3.55 eV, so neither is given as a value.", "The highest energy at which Rb 4p holds most of the states is −9.65 eV, and the next band begins 2.50 eV above that."]}, "run_times": {"this_property": ["Our DFT code, r²SCAN+rVV10 single point with density of states (11 atoms, 4×4×4 k-mesh, 8×8×8 k-mesh for the density of states): 22 s on 16 vCPUs (AMD EPYC)."]}}